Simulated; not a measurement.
{"formula": "TiCl2", "space_group": "P-3m1", "property": "relaxed structure and ground state", "method": {"name": "PBE", "program": "dft", "in_general": "The crystal is relaxed with density functional theory in a plane-wave PAW code, using PBE, a GGA functional, with spin. DFT starts from a learned potential's guess (PET-MAD or PET-OMat) where that lies near the starting structure, and from the starting structure too where the guess goes far. A few collinear magnetic orders are tried wherever a moment survives, and the relaxation keeps the starting symmetry unless such an order lowers it. All this is at 0 K, for perfectly ordered crystals, without zero-point energy, spin–orbit coupling, a Hubbard U or long-range dispersion forces.", "caveats": ["The ground state's runs didn't search the filling of the open d or f shell, so a state of lower energy, perhaps with a gap, may have been missed."]}, "caution": "Some of these results are doubtful; see the notes after them.", "values": {"volume_Å3_per_atom": 24.45, "density_g_per_cm3": 2.69, "formation_energy_eV_per_atom": -1.476, "band_gap_eV": 0.0, "magnetic_order": "antiferromagnetic", "net_spin_moment_μB_per_formula_unit": 0.0, "largest_atomic_spin_moment_μB": 1.2}, "structure": {"cell": {"a": 3.443, "c": 7.143}, "sites": [["Ti", "1a", 0, 0, 0], ["Cl", "2d", "1/3", "2/3", 0.2136]], "relaxed_in": "PBE", "starting_structure": "a calculated one from the Materials Project", "before_relaxation": {"space_group": "P-3m1", "cell": {"a": 3.527, "c": 6.824}, "sites": [["Ti", "1a", 0, 0, 0], ["Cl", "2d", "1/3", "2/3", 0.2195]]}}, "measured": ["Measured at an unlisted temperature: a = 3.561 Å and c = 5.875 Å (Wyckoff, Crystal Structures, volume 1, 1963; COD 9009121). The relaxed volume is 13.7% larger. Only the cell is compared, since that entry's coordinates are uncertain."], "notes_on_the_results": {"notes": ["Relaxed TiCl₂: space group P-3m1, 3 atoms in the primitive cell, 24.45 Å³ per atom, 2.69 g/cm³", "Neighbours: Ti has 6 Cl at 2.51 Å [TiCl₆ octahedron, angles 87 to 93°]. Cl has 3 Ti at 2.51 Å. The shortest Ti–Ti distance is 3.44 Å.", "The strongest bonds, judged by their lengths, form layers, and the shortest contact between those is Cl–Cl at 4.55 Å.", "DFT ends in this structure both from the starting structure and from a learned potential's guess.", "Formation energy: −1.476 eV per atom, from hcp Ti (space group P6_3/mmc) and Cl₂ molecules.", "Magnetism: antiferromagnetic, with no net moment. Spins are opposed in 2/3 of the Ti–Ti pairs at 3.44 Å. The moments within atomic spheres, whose radii are about 0.4 of each atom's shortest bond and so grow with it, are Ti ±1.20 μB.", "This is the lowest state found from 12 collinear starts. On one structure close to the final one, rougher runs with fewer k-points give the states these energies in meV per Ti, by the share of Ti–Ti pairs that are opposed: this order (2/3 at 3.42 Å, 1/3 at 5.93 Å and all at 7.09 Å), −58; 2/3 at 3.42 Å, 2/3 at 5.93 Å and none at 7.09 Å, −56; 2/3 at 3.42 Å, 2/3 at 5.93 Å and all at 7.09 Å, −56; none at 3.42 Å, none at 5.93 Å and all at 7.09 Å (0.7 μB on Ti), −1.0; parallel (0.7 μB on Ti), 0. With each relaxed and with the full k-points, this state lies 59 meV per Ti below the state without moments.", "By our own fit to the orders' energies, the Ti–Ti pairs at 3.42 Å favour opposed spins, yet this order has 1/3 of them parallel. So a non-collinear order, which this search leaves out, may be lower on the undistorted crystal, although this order's distortion can make up for that.", "This order strains the crystal by up to 2.3% and shifts atoms by up to 0.10 Å, which is averaged out in the structure above. Before that averaging, Ti has 6 Cl (2 at 2.49, 2 at 2.50 and 2 at 2.53 Å).", "Band gap (PBE): none, or under 0.05 eV, as the valence and conduction bands touch or nearly do. They are at most 0.03 eV apart, and the search goes no further. The density of states at the Fermi level, averaged over about 0.1 eV, is 0.51 per eV per atom."], "on_the_method": {"caveats": ["By our own fit to the orders' energies, the Ti–Ti pairs at 3.42 Å favour opposed spins, yet this order has 1/3 of them parallel. So a non-collinear order, which this search leaves out, may be lower on the undistorted crystal, although this order's distortion can make up for that."]}}, "run_times": {"this_calculation": ["PBE single point, 30 runs: from 3 s (3 atoms, 400 k-points, light settings) to 11 s (12 atoms, 64 k-points, spin-polarised, light settings) on 4 vCPUs, summing to 2.7 min.", "PBE single point, 2 runs (12 atoms, spin-polarised): 4 s (144 k-points, light settings) and 50 s (1,000 k-points) on 16 vCPUs.", "PBE relaxation, 11 runs (3 atoms): from 5 s (605 k-points, spin-polarised, 2 steps) to 21 s (3,087 k-points, 7 steps) on 4 vCPUs, summing to 2.0 min.", "PBE relaxation, 16 runs: from 6 s (6 atoms, 270 k-points, spin-polarised, 8 steps) to 53 s (6 atoms, 2,000 k-points, spin-polarised, 6 steps) on 16 vCPUs, summing to 7.0 min.", "PBE relaxation, 2 runs (6 atoms, spin-polarised): 69 s (600 k-points, 5 steps) and 3.0 min (252 k-points, 20 steps) on 16 vCPUs (AMD EPYC).", "PBE single point (6 atoms, 560 k-points, spin-polarised): 33 s on 16 vCPUs (AMD EPYC).", "PBE single point with band energies (12 atoms, 320 k-points, bands at 229 k-points, spin-polarised): 16 s on 16 vCPUs (AMD EPYC).", "Together these used 3.7 vCPU-hours."]}}